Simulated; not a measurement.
{"material": "amorphous Al₆₈Ta₂₅Si₇ oxide", "family": "silicate, aluminate and oxynitride glasses", "design": {"Al": 68, "Mg": 0, "Sr": 0, "La": 0, "Y": 0, "Sc": 0, "Ta": 25, "Ti": 0, "nitrogen": 0}, "nominal_atomic_percent": {"Al": 24.42, "Ta": 8.98, "Si": 2.51, "O": 64.09}, "method": "A learned potential (a NEP fitted to r²SCAN) cooled 16 melts of about 401 atoms from 3245 K at 7 K/ps in LAMMPS. Anions were kept from pairing in the melts, and any percentage of N in the name is of the anions. The densities and neighbours are the potential's, at 300 K, over the 16 that stayed amorphous. The mean coordination counts the anions around a cation, which lie within 2.4 Å of Al, 2.1 Å of Si and 2.6 Å of Ta. The neighbours are counted in the same way. The rest are means over small cells, which the potential quenched faster. r²SCAN in the DFT code relaxed the atoms without spin, in a cell whose volume the potential had set, and HSE06 was run on the result. A gap lies between a cell's highest filled and lowest empty levels at Γ, so tail and defect states count. The formation energy is from the elements' crystals and O₂ and N₂ molecules, with no correction. The quench is many orders of magnitude faster than any real melt's, and the glass has no hydrogen or pores, so a deposited film may be denser or lighter. This composition may crystallise or unmix when it is really melted.", "check_against_measurements": {"summary": "This method's density was compared with 56 measurements on bulk silicate, aluminate and oxynitride glasses, of which 23 were new after the potential's last refit. It was 4% low on average and 11% low at worst, in the only glass with Ta, and a change between two glasses was off by 3.7% (root mean square). Only one glass had Ti, and every one with nitrogen also had Mg, Sr, Sc, Y or La. The number density is the same quantity over the known mean mass, so it has the same errors. No deposited film was compared, and nor was any gap, formation energy or coordination number.", "properties": {"density": {"bar": "met", "least_change_taken_as_resolved": "8%"}, "number density": {"bar": "met", "least_change_taken_as_resolved": "8%"}}}, "density_g_per_cm3": {"mean": 4.389, "standard_error": 0.02}, "atoms_per_nm3": {"mean": 78.198, "standard_error": 0.364}, "mean_coordination": {"mean": 4.699, "standard_error": 0.015}, "formation_energy_ev_per_atom": {"mean": -3.047, "standard_error": 0.004}, "r2scan_gap_ev": {"mean": 4.068, "standard_error": 0.129}, "hse06_gap_ev": {"mean": 5.221, "standard_error": 0.121}, "each_glass_density_g_per_cm3": [4.404, 4.29, 4.401, 4.498, 4.439, 4.406, 4.422, 4.39, 4.376, 4.435, 4.544, 4.236, 4.428, 4.301, 4.278, 4.368], "neighbours": {"Al": {"O": {"number": 4.469, "distance_angstrom": 1.824}}, "Si": {"O": {"number": 4.019, "distance_angstrom": 1.635}}, "Ta": {"O": {"number": 5.512, "distance_angstrom": 1.992}}}, "small_cells": {"asked": 6, "relaxed": 6, "with_hse06": 6, "whose_relaxation_ended_early": 0, "with_crystalline_order": 0}, "run_times": ["a learned potential's quench at 7 K/ps in LAMMPS, 4 melts to a run, 4 runs (401 atoms): 5,173 to 5,229 s each on 4 vCPUs (AMD EPYC).", "a learned potential's quench of 6 small cells in LAMMPS (78 atoms): 255 s on 4 vCPUs (AMD EPYC).", "r²SCAN relaxation, 6 runs (78 atoms): 30 to 70 s each on 16 vCPUs (AMD EPYC, Intel Xeon).", "r²SCAN single point, 6 runs (78 atoms): 7 to 11 s each on 16 vCPUs (AMD EPYC, Intel Xeon).", "HSE06 single point, 6 runs (78 atoms): 13 to 23 s each on 16 vCPUs (AMD EPYC)."]}